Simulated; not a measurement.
{"what": "Modifying a surface, as before an etch: N replaced by 3 Cl, on bare HfN(100)", "coverage": "1 exchange in the cell, which is 1.2 per nm², or 1/8 for each (1×1) cell of the unreconstructed face", "series": "The coverage changes, through 1, 2 and 4 in the cell.", "method": "Plane-wave PAW DFT in our DFT code, with a smooth cutoff centred on 570 eV, a shifted 4×4 mesh, a dipole correction, and Gaussian smearing of 0.2 eV, extrapolated to zero. Slabs and gases were relaxed in r²SCAN+rVV10. RPBE and rev-vdW-DF2 are single points on the r²SCAN+rVV10 structures and lattice, and of those only rev-vdW-DF2 has dispersion. The cell keeps the untreated lattice, so a modified layer can be strained. Energies have no zero-point, thermal or spin–orbit terms, and none is a barrier. Each slab's energy had a search for lower electronic states, spin-polarised ones included. Each gas is the lowest of a few shapes, in each functional's own lowest spin, which needn't be the measured ground state.", "starting_surface": "Hf₃₂N₃₂, over 81.5 Å². The slab was cut from the bulk crystal, with 4 atomic layers. The lowest 2 are held at the bulk's places.", "search": "Basin hopping with short anneals, on the learned potentials PET-MAD-XS and PET-MAD-S (1.6), which have no spin, tried 5,669 structures, with the added atoms on the surface, in its bonds and beneath it. The lowest structures with other added elements were also tried here, first on a learned potential. The structure shown was missed by this coverage's own search, and made from the lowest with another element in the added one's place. The surface's own atoms could move, but none was added or lost beyond the exchange, which fixes only the net composition. A structure didn't count if a molecule had come off, if two like added atoms had bonded, if one lay among the held atoms, or if it stood over 6 Å above the starting top. DFT calculated 12 of them and relaxed 6, with PET-MAD-S choosing the optimiser's steps. DFT ranked them without spin, apart from the few that had a search for lower states. The lowest in this cell needn't be the real surface's form, nor one that it can reach.", "known_errors": "This surface's values haven't been checked against measurements. On elemental metals, r²SCAN+rVV10 overbound 14 measured adatoms by a mean 12% of their bonds (0.41 eV), and RPBE erred by 5%. Against nine measured enthalpies of reactions among main-group gases, the bare electronic energies were off by a mean 2% (0.16 eV) in r²SCAN+rVV10, 8% in RPBE, 5% in rev-vdW-DF2 and 2% in HSE06. Against four of tungsten's fluorides, which also lack spin–orbit coupling, r²SCAN+rVV10 overbound by a mean 7% (0.9 eV). Removal energies haven't been checked against measurements, and aren't etch rates. They can jump by several eV between coverages, with how well the hole heals. Of about 1,600 whose remaining atoms another calculation also reached, a fifth were over 10% lower with the rest in its lowest known form. RPBE's removal energies can be far below the others'. In one test each on Si, TiN and HfO₂, relaxing the slabs in RPBE at its own volume raised them by 1, 5 and 19% (up to 0.65 eV), which closed under a fifth of that difference. A second search, twice as hard and from another seed, ended over 0.05 eV a cell above or below the first in 3 of 78 plain overlayers, and in 33 of 76 rebuilt layers. Those 33 differed by a median 3% of the mean reaction energy (0.04 eV), and four by over 10%. On the same structures and one k-point, VASP differed from our DFT code by a mean 0.7% in both 173 reaction energies (0.01 eV) and 100 removal energies (0.03 eV).", "doubts": ["Some of these results are doubtful; see the notes after them."], "lowest_structure_in_r²SCAN+rVV10": "The added atoms lie on the surface, and break none of its back bonds.", "reaction_energies_eV (negative is downhill)": [{"reaction": "N(surface) + 3 HCl(g) → 3 Cl(surface) + NH₃(g)", "mean_from_the_starting_surface": {"r²SCAN+rVV10": -5.47, "RPBE": -4.4, "rev-vdW-DF2": -4.46}, "methods_on_its_sign": "they agree"}, {"reaction": "N(surface) + 3/2 Cl₂(g) → 3 Cl(surface) + 1/2 N₂(g)", "mean_from_the_starting_surface": {"r²SCAN+rVV10": -7.35, "RPBE": -6.31, "rev-vdW-DF2": -6.2}, "methods_on_its_sign": "they agree"}], "taking_off_an_atom": {"about": "The energy to take one atom of the surface into the gas, alone or with ligands from within 5 Å. PET-MAD-S ranked up to 12 unlike atoms that have enough within that reach, mostly with only their own and the nearest others, and DFT relaxed what the easiest of those left behind. That had no further search, so each value is an upper bound on its reaction's energy in this cell. A lone atom was taken from a modified site. Bonds and moves are net changes, since a like atom can drop into the hole. Only these products were tried.", "from_this_surface": [{"leaves_as": "HfCl(g)", "its_unpaired_electrons_in_r²SCAN+rVV10": 1, "energy_eV": {"r²SCAN+rVV10": 8.37, "RPBE": 6.65, "rev-vdW-DF2": 8.13}, "methods_on_the_sign": "they agree", "bonds_cut": {"Hf–N": 5}, "its_ligands": "It had 1 of its 1 ligand already.", "atoms_tried": 5, "largest_move_of_the_rest_Å": 0.39, "doubts": ["Some of these results are doubtful; see the notes after them."], "notes_on_the_results": {"doubts": ["It's magnetic in r²SCAN+rVV10 (1.1 μB over all atoms) but hardly or not at all in RPBE, so that may be r²SCAN's known excess of magnetism."]}}], "from_the_starting_surface": [{"leaves_as": "Hf(g)", "its_unpaired_electrons_in_r²SCAN+rVV10": 2, "energy_eV": {"r²SCAN+rVV10": 8.68, "RPBE": 7.59, "rev-vdW-DF2": 8.72}, "methods_on_the_sign": "they agree", "bonds_cut": {"Hf–N": 5}, "atoms_tried": 1, "largest_move_of_the_rest_Å": 0.16}]}, "the_modified_layer": {"about": "All in r²SCAN+rVV10, as means over each group. For the surface's own atoms, two numbers are the values before and after the modification. Bonds are judged by distance. A back bond joins two of the starting surface's atoms, other than H and terminal groups, and counts as broken once it's 25% longer or another atom has gone into it. ICOHP (more negative for a stronger covalent bond, and not a bond energy) and the bond order ICOBI come from our DFT code's own, still provisional projection, and compare only between bonds of the same elements. Bader's charges are left out where their basins are in doubt. Löwdin's depend on the projection, and show only trends.", "added_atoms": [{"atoms": "3 Cl, bonded to 1 Hf", "height_over_those_Å": 2.38, "Bader_charge_e": -0.67, "Löwdin_charge_e": -0.32, "Cl–Hf": {"length_Å": 2.383, "ICOHP_eV": -5.59, "ICOBI": 0.9}}], "lowest_and_highest_added_atom_over_the_starting_top_Å": [2.47, 2.47], "mean_distance_to_the_nearest_like_added_atom_Å": {"Cl": 3.49}, "the_surface's_atoms": [{"atoms": "3 Hf, bonded to 1 Cl of the added atoms", "rise_Å": 0.25, "Bader_charge_e": [2.04, 2.31], "change_of_Löwdin_charge_e": 0.14, "back_bonds_an_atom": {"before": 5.0, "kept": 5.0}, "kept_back_bonds": {"to": "N", "length_Å": [2.238, 2.29], "ICOHP_eV": [-4.08, -3.64], "ICOBI": [0.585, 0.509]}}], "broken_back_bonds_in_the_cell": 0, "the_cell's_net_and_summed_absolute_moments_μB": {"after": [0.91, 0.9], "note": "0.9 of that last sum lies on the held atoms at the slab's back, and not in the modified layer."}}, "levels_eV": {"work_function_before_and_after": {"r²SCAN+rVV10": [2.45, 4.9], "RPBE": [2.22, 4.76], "rev-vdW-DF2": [2.84, 5.13]}, "its_change": {"r²SCAN+rVV10": 2.45, "RPBE": 2.54, "rev-vdW-DF2": 2.3}}, "other_structures": {"others_that_r²SCAN+rVV10_relaxed_to_within_0.01_to_0.2_eV_a_cell": 0, "some_with_other_sites_or_bonds (which needn't be the next lowest)": [{"r²SCAN+rVV10_energy_above_this_one_eV_a_cell": 0.25, "added_atoms": "2 Cl bonded to 1 Hf; 1 Cl bonded to 4 Hf. Broken bonds of the surface's own: 0."}, {"r²SCAN+rVV10_energy_above_this_one_eV_a_cell": 0.31, "added_atoms": "2 Cl bonded to 2 Hf; 1 Cl bonded to 1 Hf. Broken bonds of the surface's own: 0."}]}, "structure": {"about": "Relaxed in r²SCAN+rVV10, in Cartesian Å, and without its 32 deepest atoms.", "cell": [[9.03, 0.0, 0.0], [0.0, 9.03, 0.0], [0.0, 0.0, 26.0]], "added": ["Cl 0.21 0.21 11.31", "Cl 4.30 4.30 11.31", "Cl 6.77 6.77 11.31"], "others": ["Hf 6.77 6.77 8.95", "Hf 0.06 0.06 8.93", "Hf 4.45 4.45 8.93", "N 2.28 8.98 8.81", "N 8.98 2.28 8.81", "N 4.56 2.23 8.81", "N 2.23 4.56 8.81", "N 4.51 6.78 8.72", "N 6.78 4.51 8.72", "N 0.00 6.77 8.72", "N 6.77 0.00 8.72", "Hf 2.26 6.77 8.71", "Hf 6.77 2.26 8.71", "Hf 0.05 4.46 8.68", "Hf 4.46 0.05 8.68", "Hf 2.26 2.26 8.67", "N 6.77 6.77 6.62", "N 6.77 2.26 6.62", "N 2.26 6.77 6.62", "N 9.01 9.01 6.59", "N 4.54 4.54 6.59", "N 9.00 4.55 6.58", "N 4.55 9.00 6.58", "Hf 0.05 2.24 6.50", "Hf 2.27 4.46 6.50", "Hf 2.24 0.05 6.50", "Hf 4.46 2.27 6.50", "Hf 6.80 9.01 6.49", "Hf 6.75 4.53 6.49", "Hf 9.01 6.80 6.49", "Hf 4.53 6.75 6.49"]}, "notes_on_the_results": {"doubts": ["It's magnetic in r²SCAN+rVV10 (0.9 μB over all atoms) but hardly or not at all in RPBE, so that may be r²SCAN's known excess of magnetism."]}, "run_times": ["r²SCAN+rVV10 relaxation of the starting surface in our DFT code, with other functionals' single points (64 atoms): 7,246 s on 16 vCPUs (Intel Xeon).", "r²SCAN+rVV10 relaxations of a gas in our DFT code, with other functionals' single points, 6 runs (1 to 4 atoms): 56 to 4,116 s each on 8 vCPUs (AMD EPYC, AMD EPYC 9755, Intel Xeon).", "relaxations with the treatment undone, on the learned potential PET-MAD-S (1.6): 69 s on 32 vCPUs (AMD EPYC 9755).", "r²SCAN+rVV10 relaxations of the surfaces that products leave behind, in our DFT code, with other functionals' single points, 2 runs (63 to 64 atoms): 1,274 to 4,103 s each on 32 vCPUs (AMD EPYC, AMD EPYC 9755).", "basin hopping on the learned potentials PET-MAD-XS and PET-MAD-S (1.6), 2 runs (66 atoms): 604 to 669 s each on 16 vCPUs (AMD EPYC).", "r²SCAN+rVV10 relaxations of a coverage's candidates in our DFT code, with other functionals' single points, 2 runs (66 atoms): 2,786 to 4,158 s each on 32 vCPUs (AMD EPYC, AMD EPYC 9755).", "relaxations with a learned potential, and not DFT (66 atoms): 1 s on one shared H100.", "a look for atoms to remove, on the learned potential PET-MAD-S (1.6): 21 s on 32 vCPUs (AMD EPYC 9755)."]}